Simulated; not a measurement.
{"formula": "VP2O7", "space_group": "P2_1", "property": "refractive index and optical absorption", "method": {"name": "r²SCAN+U by independent particles, moved to HSE06's gap, without excitons, local fields, phonons or spin–orbit coupling", "program": "dft", "known_error": "We have no test on magnets, and in our tests on 54 other crystals with direct gaps over 1.2 eV, it missed the refractive index measured below the gap by 3% on average."}, "notes": ["The onsets share the error of HSE06's gap. In our tests on seven magnetic oxides of Ti or V, HSE06's gap was 0.9 to 2.2 eV wider than the measured one.", "The remaining notes are on the crystal's structure and ground state.", "r²SCAN+U can choose the wrong magnetic order, or give one to a crystal that really has none.", "A U can give moments to a compound with one d electron that really has none, as it does the metal SrVO₃, and VO₂, whose ions really pair."], "caution": "Some of these results are doubtful; see the notes after them.", "structure": {"cell": {"a": 4.803, "b": 7.903, "c": 6.893, "beta": 106.02}, "sites": [["V", "2a", 0.2124, 0, 0.2264], ["P", "2a", 0.2332, 0.2688, 0.602], ["P", "2a", 0.3929, 0.682, 0.0094], ["O", "2a", 0.0301, 0.8249, 0.33], ["O", "2a", 0.1359, 0.1668, 0.411], ["O", "2a", 0.1563, 0.5507, 0.9631], ["O", "2a", 0.2797, 0.8603, 0.0146], ["O", "2a", 0.4108, 0.1389, 0.7687], ["O", "2a", 0.4114, 0.1722, 0.1315], ["O", "2a", 0.4252, 0.4191, 0.5905]], "relaxed_in": "r²SCAN+U (U = 1 eV on V)", "starting_structure": "a measured one from the Crystallography Open Database"}, "values": {"refractive_index_at_long_wavelengths": 1.82, "electronic_permittivity": 3.3, "refractive_index_at_589_nm": 1.88, "refractive_index_at_589_nm_by_polarisation": {"at 41° from c": 1.8, "along b": 1.9, "at 25° from a": 1.93}, "birefringence_at_long_wavelengths": 0.116, "birefringence_at_589_nm": 0.138, "abbe_number": 15, "onset_of_direct_absorption_at_1_per_μm_eV": 2.96, "onset_above_band_gap_eV": 0.17, "onset_of_direct_absorption_at_10_per_μm_eV": 4.11, "direct_absorption_at_589_nm_per_μm": 0, "efficiency_of_an_ideal_solar_cell_0.5_μm_thick_by_direct_absorption_percent": 4.3}, "ground_state": {"method": "r²SCAN+U", "program": "dft", "energy_above_hull_meV_per_atom": 0, "magnetic_order": "ferromagnetic", "kind_of_order_is_decided_in_this_method": false}, "notes_on_the_results": {"notes": ["Every transition is moved up by 1.67 eV, which makes the least direct gap 2.79 eV, as in HSE06. That is also its band gap.", "The transition across r²SCAN+U's least direct gap, at Γ, is forbidden or nearly so: its Kane energy 2|p|²/m is under 0.01 eV. The first transition at that point whose mean Kane energy is 1 eV or more lies 2.49 eV higher.", "The polarisations' onsets lie close together: their spread, from where one reaches 1 per μm to where all do, is 0.08 eV.", "Up to 10 eV, the mean ε₂, smoothed, has peaks of 0.51 at 3.3 eV, 2.3 at 4.3 eV, 2.6 at 5.5 eV and 2.1 at 8.0 eV.", "Sunlight (AM1.5G) offers 3.2 mA/cm² above the band gap of 2.79 eV, of which a film 500 nm thick on a mirror, with no reflection at its front, absorbs 1.9. With only the radiative loss of a perfect absorber with that gap, a film's efficiency would be 4.3%. That is as uncertain as the absorption near the edge.", "The shift exceeds the gap that it corrects, so the strength of the absorption near the edge is uncertain. Where that absorption is strong, the index is uncertain too, even at long wavelengths. In a magnet one shift for all transitions is crude, and those within an ion's own shell, which colour many such crystals, are missing.", "The remaining notes are on the crystal's structure and ground state.", "The magnetic order is undecided, since the lowest states are too close to rank with confidence.", "The gap depends on the order: in r²SCAN+U and on the same k-points, another state, with opposed spins and no net moment, has a gap that is 0.26 eV wider."]}, "run_times": {"this_property": ["HSE06 single point with band energies (20 atoms, 36 k-points, bands at 1 k-point, spin-polarised): 2.6 min on 16 vCPUs (AMD EPYC).", "r²SCAN+U single point with independent-particle optics, 2 runs (20 atoms, 160 k-points, spin-polarised): 55 s (1 k-point for the optics, 36 empty bands) and 18 min (67 empty bands) on 16 vCPUs (AMD EPYC).", "Together these used 5.7 vCPU-hours."]}}